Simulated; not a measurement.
{"material": "amorphous SiO₂/largely crystalline HfO₂ with an oxide layer of 75% Ga and 25% Pr", "family": "dipole layers between amorphous silica and largely crystalline hafnia", "design": {"dopant": "Ga", "codopant": "Pr", "share": 25}, "added_cations_1e14_per_cm2": {"Ga": 5.44, "Pr": 1.81}, "method": "Learned potentials made this structure. NEP89 quenched the two films, and PET-MAD relaxed them, and then, with every mass set to 25 u, melted the middle of the stack at 5000 K, held it at 3200 K for 4.5 ps, cooled it to 1400 K in 9 ps and then to 100 K, and relaxed it. r²SCAN in our DFT code at 500 eV (PAW, Γ point, dipole correction) then relaxed it for up to 12 steps, towards 0.12 eV/Å. Atoms tagged 0 stayed where the potentials put them, and those tagged 2 moved as one body. The undoped stacks' and crystalline oxides' values were calculated beforehand in our DFT code, with the same PAW files. A threshold shift is the vacuum step of a blank, which is the same stack with a layer of HfO₂, less this stack's. The learned potential is poor for open 4f shells, so it melted La in place of Pr, and only the DFT relaxation tells the two apart. There Pr is trivalent, with its 4f electrons held in the core, so their levels are left out of the gap.", "check_against_measurements": "This method missed its check: for six elements, differences between mean shifts were 0.32 V off, where 0.25 was allowed and predicting no change gives 0.44. That supports a large change's direction, and not its size. The other quantities are unchecked. No measured shift was compared for Ga. No measured shift was compared for Pr.", "limits": "There is no silicon channel, gate metal or fixed charge, and the layer was put at the interface by hand. The potentials have no explicit long-range electrostatics. PET-MAD's energies favour large dipoles more than r²SCAN's do, so it probably exaggerates differences between layers. The slab's free faces can set its gap. The melt's height is fixed by an assumed volume for each oxide, which the added thickness mostly repeats.", "note": "This is one small glass. Its step scatters from glass to glass by 0.6 to 1.2 V, depending on the layer, so only the mean of many is a prediction. A state's shares are as our DFT code divides it among the atoms, and another division would give other shares.", "caution": "Some of these results are doubtful; see the notes after them.", "zero_of_the_shifts": "The blank only adds HfO₂ to HfO₂, which should shift nothing, yet its vacuum step lies 0.26 ± 0.05 V from that of the stack with no layer, for an unknown cause. So the zero of these shifts is unsure by about that much, and those from the blank were mostly more negative than the measured ones. This layer's mean shift is negative from the blank and positive from the stack with no layer, so the calculation doesn't show which way it moves a threshold.", "threshold_shift_of_all_cells_V": {"mean": -0.034, "standard_error": 0.068, "cells": 127, "mean_from_the_stack_with_no_layer": 0.227}, "r2SCAN": {"vacuum_step_hafnia_less_silica_eV": -1.597, "slab_gap_eV": 4.267, "highest_filled_state_shares": {"O": 0.95, "Si": 0.01, "Hf": 0.04, "Ga": 0.0, "Pr": 0.0}, "lowest_empty_state_shares": {"O": 0.58, "Si": 0.02, "Hf": 0.19, "Ga": 0.17, "Pr": 0.04}, "threshold_shift_V": 0.232, "largest_force_left_eV_per_angstrom": 0.099, "dopants": {"Ga": {"effective_coordination_number": 4.15, "oxygen_bond_angstrom": 1.887, "share_of_its_oxygens_on_Si": 0.27, "share_of_its_oxygens_on_Hf": 0.68}, "Pr": {"effective_coordination_number": 5.01, "oxygen_bond_angstrom": 2.426, "share_of_its_oxygens_on_Si": 0.5, "share_of_its_oxygens_on_Hf": 0.58}}, "Si_O_Si_bridges": 41, "oxygens_on_one_Si": 14, "O_O_bonds": 0}, "structure_from_the_learned_potentials": {"cell_angstrom": [10.5, 10.5, 29.0], "elements": "O O O O O Si Si O Si Si Si Si O O O O O O Si O O O Si O Si Si O Si Si O O O O O O Si O O O O Si O O O O Si Si Si O O O Si Si Si O O O O O O O Si O O O Si O O Si Si O O Hf O O O Hf Hf O O O O Hf O O Hf O O Hf O Hf O O O Hf O O O O O Hf Hf O O O O O O O Hf O O O O O O O Hf Hf Hf Hf O O O O O Hf O O Hf Hf O O Hf Hf O O Hf Hf O Hf Hf O O O O O O Ga O O O O O Ga O O Pr Pr Ga Ga O Ga Ga", "tags": "00011101110100101100001110110011101000110001010010101100001001111000111112211211212111211122221112222112222221121112112221112222221211211211122111111111111111111111", "positions_angstrom": [[0.65, 7.372, 8.713], [7.923, 1.244, 8.942], [8.606, 9.774, 5.929], [3.252, 3.751, 13.604], [3.364, 9.526, 9.913], [6.449, 6.757, 9.909], [7.054, 9.508, 6.372], [5.479, 5.48, 9.888], [8.116, 2.829, 9.325], [5.448, 4.027, 10.588], [3.577, 5.791, 7.304], [1.703, 8.858, 19.289], [9.646, 9.429, 8.237], [1.666, 3.479, 5.377], [5.597, 8.106, 10.013], [0.365, 2.667, 7.475], [9.645, 7.032, 12.626], [9.699, 5.636, 10.416], [6.63, 6.561, 7.107], [2.725, 1.775, 6.999], [2.504, 6.864, 6.705], [7.392, 6.573, 8.552], [5.57, 2.714, 15.915], [10.491, 4.527, 12.593], [9.909, 5.72, 13.589], [6.426, 0.661, 8.679], [5.649, 0.261, 10.071], [8.95, 6.852, 11.16], [10.016, 9.482, 6.669], [9.395, 3.806, 5.604], [9.369, 3.099, 10.337], [7.365, 6.58, 11.254], [4.633, 9.287, 12.212], [0.58, 0.2, 6.486], [0.284, 6.47, 14.772], [1.262, 1.297, 7.488], [8.175, 3.65, 7.917], [7.003, 2.709, 5.678], [6.734, 3.189, 10.134], [3.978, 3.452, 10.117], [0.353, 3.848, 6.328], [1.536, 0.612, 8.917], [5.041, 6.431, 7.396], [9.101, 0.217, 17.928], [3.737, 4.37, 6.558], [3.968, 4.942, 12.8], [5.783, 1.675, 5.987], [3.136, 2.977, 5.993], [8.472, 5.224, 14.138], [4.432, 2.27, 5.26], [2.224, 0.86, 11.519], [7.929, 3.869, 6.331], [2.805, 4.618, 10.124], [2.029, 10.386, 10.27], [6.676, 9.743, 7.945], [6.801, 7.912, 6.202], [5.627, 1.62, 7.622], [6.175, 0.134, 5.546], [3.094, 5.475, 11.494], [0.434, 5.36, 6.945], [0.163, 8.031, 6.252], [10.357, 8.605, 9.42], [0.812, 9.324, 10.497], [0.769, 1.066, 14.631], [4.347, 3.144, 16.834], [0.928, 6.899, 7.158], [2.892, 5.455, 8.736], [7.207, 5.324, 6.22], [4.828, 9.419, 10.6], [10.355, 4.255, 10.945], [1.32, 3.986, 10.316], [0.836, 5.296, 17.428], [8.627, 9.4, 16.242], [1.545, 0.093, 21.727], [10.289, 8.198, 23.737], [6.274, 1.355, 19.961], [8.392, 4.986, 19.586], [3.292, 1.51, 22.21], [1.598, 10.244, 18.369], [3.294, 6.502, 20.126], [6.793, 0.14, 23.682], [8.683, 2.238, 13.271], [10.29, 6.758, 22.214], [9.432, 9.495, 14.108], [3.8, 4.19, 19.162], [9.06, 9.858, 19.77], [5.04, 7.873, 21.923], [0.249, 8.962, 20.094], [10.114, 6.895, 17.087], [6.49, 2.137, 17.21], [5.041, 9.346, 23.312], [8.552, 5.344, 21.728], [3.291, 0.141, 23.683], [8.538, 7.87, 21.926], [1.333, 0.183, 16.356], [6.705, 9.146, 16.781], [4.928, 8.508, 14.959], [6.787, 8.199, 23.74], [5.041, 2.624, 21.92], [6.793, 5.389, 23.682], [5.041, 4.096, 23.311], [1.61, 5.535, 19.488], [8.513, 7.441, 15.756], [10.294, 5.39, 23.687], [3.291, 5.391, 23.685], [3.292, 8.2, 23.738], [8.552, 0.093, 21.728], [1.544, 5.343, 21.728], [10.293, 0.138, 23.685], [5.022, 10.125, 19.741], [1.008, 1.945, 17.386], [8.542, 2.622, 21.925], [1.425, 7.486, 18.416], [8.551, 5.806, 17.801], [0.286, 8.887, 16.213], [1.541, 7.871, 21.927], [2.086, 8.674, 13.639], [5.057, 5.656, 19.515], [3.29, 6.761, 22.212], [6.789, 6.76, 22.214], [1.542, 9.346, 23.313], [3.102, 0.052, 15.649], [3.462, 1.509, 19.998], [8.905, 8.292, 18.212], [5.046, 0.097, 21.727], [10.293, 2.949, 23.734], [8.542, 9.345, 23.312], [6.79, 2.95, 23.736], [1.544, 2.621, 21.923], [1.544, 4.095, 23.312], [1.495, 1.615, 19.413], [3.294, 2.949, 23.737], [6.854, 9.222, 19.628], [8.418, 1.982, 17.331], [6.79, 1.512, 22.212], [1.184, 3.569, 19.313], [9.364, 3.245, 16.08], [8.545, 4.095, 23.312], [5.016, 2.595, 18.808], [6.964, 6.539, 20.062], [5.071, 10.196, 16.054], [10.293, 1.508, 22.211], [5.042, 5.346, 21.726], [10.218, 6.015, 20.018], [9.129, 3.297, 18.689], [3.227, 9.073, 19.846], [5.674, 6.707, 17.795], [9.094, 8.187, 10.324], [0.416, 8.335, 14.19], [4.687, 0.348, 17.924], [4.383, 6.306, 13.623], [10.206, 1.136, 20.135], [8.329, 0.81, 15.599], [5.32, 1.398, 14.969], [0.182, 3.623, 17.524], [6.42, 4.079, 19.314], [5.365, 4.253, 12.193], [6.384, 6.534, 15.439], [2.939, 1.503, 13.486], [8.243, 3.456, 14.506], [3.832, 8.143, 13.478], [6.499, 3.839, 15.2], [9.505, 0.861, 14.053], [7.079, 7.76, 18.476]]}, "structure_after_r2SCAN": {"cell_angstrom": [10.5, 10.5, 29.0], "elements": "O O O O O Si Si O Si Si Si Si O O O O O O Si O O O Si O Si Si O Si Si O O O O O O Si O O O O Si O O O O Si Si Si O O O Si Si Si O O O O O O O Si O O O Si O O Si Si O O Hf O O O Hf Hf O O O O Hf O O Hf O O Hf O Hf O O O Hf O O O O O Hf Hf O O O O O O O Hf O O O O O O O Hf Hf Hf Hf O O O O O Hf O O Hf Hf O O Hf Hf O O Hf Hf O Hf Hf O O O O O O Ga O O O O O Ga O O Pr Pr Ga Ga O Ga Ga", "tags": "00011101110100101100001110110011101000110001010010101100001001111000111112211211212111211122221112222112222221121112112221112222221211211211122111111111111111111111", "positions_angstrom": [[0.65, 7.372, 8.713], [7.923, 1.244, 8.942], [8.606, 9.774, 5.929], [3.253, 3.549, 13.615], [3.405, 9.444, 9.807], [6.502, 6.722, 9.938], [7.054, 9.508, 6.372], [5.493, 5.48, 9.959], [8.143, 2.803, 9.292], [5.474, 3.966, 10.522], [3.577, 5.791, 7.304], [1.966, 8.28, 18.906], [9.646, 9.429, 8.237], [1.666, 3.479, 5.377], [5.692, 8.091, 10.066], [0.365, 2.667, 7.475], [9.853, 6.723, 12.524], [9.778, 5.475, 10.29], [6.63, 6.561, 7.107], [2.725, 1.775, 6.999], [2.504, 6.864, 6.705], [7.392, 6.573, 8.552], [5.731, 2.342, 15.591], [10.684, 4.222, 12.382], [10.057, 5.324, 13.41], [6.426, 0.661, 8.679], [5.649, 0.252, 10.066], [9.07, 6.687, 11.076], [10.016, 9.482, 6.669], [9.395, 3.806, 5.604], [9.442, 2.946, 10.234], [7.479, 6.47, 11.235], [4.589, 9.248, 12.164], [0.58, 0.2, 6.486], [0.461, 5.983, 14.597], [1.262, 1.297, 7.488], [8.175, 3.65, 7.917], [7.003, 2.709, 5.678], [6.814, 3.206, 10.13], [4.068, 3.386, 9.909], [0.353, 3.848, 6.328], [1.536, 0.612, 8.917], [5.041, 6.431, 7.396], [9.268, -0.276, 17.611], [3.737, 4.37, 6.558], [3.938, 4.695, 12.748], [5.783, 1.675, 5.987], [3.136, 2.977, 5.993], [8.595, 4.819, 13.838], [4.432, 2.27, 5.26], [2.383, 0.821, 11.414], [7.929, 3.869, 6.331], [2.845, 4.478, 10.017], [2.098, 10.339, 10.208], [6.676, 9.743, 7.945], [6.801, 7.912, 6.202], [5.627, 1.62, 7.622], [6.175, 0.134, 5.546], [3.042, 5.22, 11.458], [0.434, 5.36, 6.945], [0.163, 8.031, 6.252], [10.381, 8.609, 9.419], [0.855, 9.317, 10.486], [0.938, 0.606, 14.359], [4.519, 2.7, 16.55], [0.928, 6.899, 7.158], [2.892, 5.455, 8.736], [7.207, 5.324, 6.22], [4.844, 9.39, 10.561], [10.466, 4.073, 10.753], [1.384, 3.793, 10.057], [1.038, 4.724, 17.082], [8.808, 8.915, 15.93], [1.823, -0.552, 21.365], [10.568, 7.553, 23.375], [6.561, 0.744, 19.59], [8.671, 4.4, 19.236], [3.57, 0.865, 21.848], [1.86, 9.666, 17.987], [3.567, 5.907, 19.757], [7.072, -0.505, 23.32], [8.857, 1.842, 13.001], [10.568, 6.113, 21.851], [9.549, 9.092, 13.827], [4.062, 3.573, 18.907], [9.323, 9.281, 19.4], [5.319, 7.228, 21.561], [0.521, 8.383, 19.72], [10.377, 6.369, 16.727], [6.639, 1.592, 16.805], [5.32, 8.701, 22.95], [8.831, 4.7, 21.365], [3.57, -0.504, 23.321], [8.817, 7.226, 21.563], [1.581, -0.384, 15.979], [6.903, 8.694, 16.455], [5.136, 8.175, 14.706], [7.066, 7.554, 23.378], [5.319, 1.979, 21.558], [7.071, 4.744, 23.32], [5.32, 3.451, 22.948], [1.881, 4.932, 19.113], [8.683, 6.97, 15.437], [10.573, 4.744, 23.325], [3.57, 4.746, 23.323], [3.571, 7.556, 23.376], [8.831, -0.552, 21.365], [1.822, 4.698, 21.366], [10.572, -0.506, 23.323], [5.298, 9.512, 19.369], [1.226, 1.349, 17.024], [8.82, 1.977, 21.563], [1.686, 6.909, 18.032], [8.777, 5.338, 17.512], [0.457, 8.375, 15.897], [1.819, 7.226, 21.564], [2.159, 8.292, 13.488], [5.322, 5.051, 19.167], [3.568, 6.116, 21.85], [7.067, 6.115, 21.851], [1.82, 8.701, 22.95], [3.38, -0.333, 15.328], [3.725, 0.898, 19.664], [9.159, 7.779, 17.866], [5.325, -0.548, 21.365], [10.572, 2.304, 23.372], [8.82, 8.7, 22.95], [7.068, 2.305, 23.374], [1.823, 1.976, 21.561], [1.822, 3.45, 22.95], [1.762, 1.024, 19.05], [3.572, 2.304, 23.374], [7.104, 8.59, 19.284], [8.574, 1.473, 17.018], [7.069, 0.867, 21.849], [1.477, 2.972, 18.915], [9.529, 2.754, 15.769], [8.823, 3.45, 22.95], [5.253, 2.007, 18.486], [7.22, 5.921, 19.731], [5.37, 9.875, 15.717], [10.571, 0.863, 21.848], [5.321, 4.701, 21.364], [10.504, 5.42, 19.684], [9.411, 2.748, 18.351], [3.494, 8.482, 19.454], [5.936, 6.148, 17.456], [9.182, 8.091, 10.358], [0.475, 7.887, 13.886], [4.914, -0.148, 17.607], [4.438, 6.066, 13.49], [10.487, 0.543, 19.778], [8.461, 0.355, 15.294], [5.463, 1.099, 14.561], [0.436, 3.033, 17.14], [6.7, 3.482, 18.925], [5.318, 4.003, 12.129], [6.506, 6.171, 15.127], [3.116, 1.275, 13.419], [8.39, 3.049, 14.232], [3.918, 7.907, 13.332], [6.668, 3.5, 14.956], [9.665, 0.456, 13.781], [7.402, 7.109, 18.153]]}, "notes_on_the_results": {"known_limit": "Where our DFT code holds a lanthanide's 4f shell in the core, it uses pslibrary's PAW files with an added f projector. That projector was set by agreement with VASP, so a repeat in VASP isn't wholly independent. "}, "run_times": ["melt and quench of 2 cells with the learned potential PET-MAD, 64 runs (164 atoms): 2,189 to 5,315 s each on 4 vCPUs (AMD EPYC, Intel Xeon).", "r²SCAN relaxation in our DFT code, 127 runs (164 atoms): 112 to 1,288 s each on 16 vCPUs (AMD EPYC, Intel Xeon).", "HSE06 single point in our DFT code, 4 runs (164 atoms): 423 to 804 s each on 16 vCPUs (AMD EPYC, Intel Xeon).", "r²SCAN relaxation in our DFT code (164 atoms): 599 s on 16 vCPUs (AMD EPYC)."]}